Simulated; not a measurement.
{"formula": "Ba5P4", "space_group": "Pnma", "property": "electronic permittivity and Born charges", "method": {"name": "HSE06 perturbation theory, with the ions held, on the structure from r²SCAN+rVV10", "program": "dft", "known_error": "In our tests of HSE06 on 19 crystals without moments, the electronic permittivity was typically 2% from the measured one, and at worst 35% too low."}, "notes": ["The indices and the reflectance, at normal incidence, hold well below the gap and above the vibrations, and the polarisability is by Clausius and Mossotti's relation. A single permittivity is a mean over directions, and the single index and the reflectance follow from the mean electronic permittivity. The principal indices are listed lowest first, and the birefringence is their spread.", "Tensors have x along a and y in the plane of a and b, and a Born tensor is that of the atom at its site's listed position, with a row for each direction of the field. An element's sites are numbered in the structure's order.", "The structure's stability wasn't tested in HSE06.", "The remaining notes are on the crystal's structure and ground state.", "The gap in r²SCAN+rVV10 is typically 20 to 30% too narrow, by our tests."], "caution": "Some of these results are doubtful; see the notes after them.", "structure": {"cell": {"a": 8.346, "b": 16.501, "c": 8.432}, "sites": [["Ba", "4c", 0.2398, 0.25, 0.0075], ["Ba", "8d", 0.0618, 0.1012, 0.6721], ["Ba", "8d", 0.0991, 0.6041, 0.844], ["P", "4c", 0.1366, 0.25, 0.4154], ["P", "4c", 0.332, 0.25, 0.6071], ["P", "8d", 0.2416, 0.0521, 0.0139]], "relaxed_in": "r²SCAN+rVV10", "starting_structure": "a measured one from the Crystallography Open Database"}, "values": {"electronic_permittivity": 7.78, "refractive_index": 2.79, "principal_refractive_indices": [2.768, 2.789, 2.81], "birefringence": 0.042, "reflectance_below_the_gap": 0.223, "electronic_polarisability_Å3_per_formula_unit": 48.0, "electronic_permittivity_tensor": [[7.66, 0, 0], [0, 7.89, 0], [0, 0, 7.78]], "born_charges_e": [{"site": "Ba1", "mean": 2.86, "tensor": [[2.71, 0, 0.37], [0, 3.29, 0], [-0.36, 0, 2.57]]}, {"site": "Ba2", "mean": 2.39, "tensor": [[2.39, -0.24, -0.07], [-0.04, 2.41, 0], [-0.11, 0.12, 2.38]]}, {"site": "Ba3", "mean": 2.3, "tensor": [[2.22, -0.11, 0.02], [-0.06, 2.32, -0.09], [0.01, -0.19, 2.35]]}, {"site": "P1", "mean": -2.52, "tensor": [[-2.58, 0, 0.17], [0, -2.48, 0], [0.03, 0, -2.49]]}, {"site": "P2", "mean": -2.56, "tensor": [[-2.45, 0, 0.03], [0, -2.67, 0], [0.09, 0, -2.56]]}, {"site": "P3", "mean": -3.58, "tensor": [[-3.45, 0.05, -0.37], [-0.03, -3.8, -0.05], [0.03, -0.04, -3.5]]}]}, "ground_state": {"method": "r²SCAN+rVV10", "program": "dft", "energy_above_hull_meV_per_atom": 0, "magnetic_order": "none"}, "notes_on_the_results": {"notes": ["Those differ slightly, which adds to the error of any difference between the runs, and can by itself fail a check.", "The field's k-mesh was a little too coarse. So HSE06's response is corrected by two thirds of the change that r²SCAN shows from that mesh to a converged one, since HSE06's electronic permittivity changed by about that share in our tests. Uncorrected, the mean electronic permittivity is 7.51.", "Where the gap without exact exchange is narrow or closed, as it is here, HSE06's electronic permittivity can be far off."]}, "run_times": {"this_property": ["HSE06 single point (36 atoms, 8 k-points): 2.0 min on 16 vCPUs (Intel Xeon).", "HSE06 DFPT permittivity and Born charges with their ground state (36 atoms, 8 k-points): 2.4 h on 32 vCPUs (Intel Xeon).", "r²SCAN DFPT permittivity and Born charges with their ground state (36 atoms, 8 k-points): 5.7 min on 16 vCPUs (Intel Xeon).", "r²SCAN DFPT permittivity and Born charges with their ground state (36 atoms, 24 k-points, further k-points of its own for the field's response): 7 s on one H100 GPU.", "Together these used 79 vCPU-hours and 7 s of an H100."]}}